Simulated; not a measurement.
{"formula": "NiMnTeO6", "space_group": "P4_2nm", "property": "band gap and magnetic moments under pressure", "method": {"name": "r²SCAN+U (U = 2.4 eV on Ni and 1.7 eV on Mn), from cells of slightly less and more volume with the shape and atoms relaxed, at 0 K", "program": "dft", "known_error": "In our tests of r²SCAN on nine mostly stiff crystals without moments, the gap's dE/d ln V was on average 1.0 eV from the measured one and its dE/dP 7 meV per GPa, though a soft crystal's error per GPa can be many times that, and those tests say nothing of a magnet's slopes."}, "notes": ["The slopes leave out spin–orbit coupling, which can change them.", "The remaining notes are on the crystal's structure and ground state.", "In our tests on oxides, the gap in r²SCAN with a U missed measured ones by 0.5 eV on average, and was about as often too wide as too narrow.", "r²SCAN+U can choose the wrong magnetic order, or give one to a crystal that really has none."], "values": {"gap_slope_with_pressure_meV_per_GPa": 14.6, "gap_slope_with_log_volume_eV": -2.99, "least_direct_gap_slope_with_log_volume_eV": -4.35, "log_moment_slope_with_log_volume": 0.32, "hydrostatic_bulk_modulus_GPa": 205}, "structure": {"cell": {"a": 4.544, "c": 8.961}, "sites": [["Ni", "2a", 0, 0, 0], ["Mn", "2a", 0, 0, 0.3309], ["Te", "2a", 0, 0, 0.6673], ["O", "4c", 0.1871, 0.1871, 0.4976], ["O", "4c", 0.1989, 0.1989, 0.1727], ["O", "4c", 0.201, 0.201, 0.8269]], "relaxed_in": "r²SCAN+U (U = 2.4 eV on Ni and 1.7 eV on Mn)", "starting_structure": "a calculated one from the Alexandria database"}, "ground_state": {"method": "r²SCAN+U", "program": "dft", "energy_above_hull_meV_per_atom": 0, "band_gap_eV": 0.81, "band_gap_with_spin_orbit_eV": 0.81, "magnetic_order": "ferromagnetic"}, "notes_on_the_results": {"notes": ["With 2% less and more volume (steps of 0.02 in ln V), and the shape and atoms relaxed, in the same magnetic order, the pressure changes by +4.32 and −3.90 GPa, which is a bulk modulus of 205 GPa. Each 1% of volume changes a by 0.38% and c by 0.23%.", "The r²SCAN+U gap changes by +59 meV when squeezed and by −61 meV when stretched, so dE/d ln V is −2.99 eV and dE/dP is 14.6 meV per GPa.", "The least direct gap changes by +86 meV when squeezed and by −87 meV when stretched, so its dE/d ln V is −4.35 eV and its dE/dP is 21.2 meV per GPa.", "The integral of the spin density's size, which is 0.60 μB per atom, changes by −0.61% when squeezed and by +0.69% when stretched, so d ln m/d ln V is 0.32. The net moment doesn't change."]}, "run_times": {"this_property": ["r²SCAN+U relaxation in a fixed cell, 5 runs (18 atoms, 192 k-points, spin-polarised): from 17 s (1 step) to 39 s (4 steps) on 16 vCPUs (AMD EPYC), summing to 2.6 min.", "r²SCAN+U single point with band energies, 3 runs (18 atoms, 192 k-points, bands at 31 k-points, spin-polarised): 19 to 22 s each on 16 vCPUs (AMD EPYC), summing to 61 s.", "Together these used 58 vCPU-minutes."]}}